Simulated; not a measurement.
{"formula": "Li3CuNp2Se6", "space_group": "C2/m", "property": "relaxed structure and formation energy", "method": {"name": "r²SCAN", "program": "dft", "known_error": "On compounds of Pa to Cm in our tests, with or without rVV10, it missed over 50 measured formation enthalpies by 0.07 to 0.08 eV per atom and 147 volumes by 2.2% on average."}, "notes": ["A learned potential took the relaxation's first steps, and DFT finished it. No distortion of lower symmetry was looked for, except any that an order of spins or orbitals brings, so the crystal may be unstable against one.", "The hull is built from a list of measured and predicted phases of these elements, in the same method. Most of those were relaxed by a learned potential and then loosely by DFT, which in a few left the potential's cell as it was.", "In our tests the cohesive energies of 22 transition metals missed by 0.4 eV per atom on average, and a compound carries its elements' errors in proportion.", "In our tests the cohesive energies of Th to Cm missed by up to 1 eV per atom.", "A label such as Li1 counts that element's sites, in the structure's order.", "The formation energy is relative to bcc Li, fcc Cu, α-Np and trigonal Se.", "Our list of phases has no other structure of this formula, so none was compared.", "A partly filled 5f shell has several states in r²SCAN, and a calculation can end in one that is up to 0.1 eV per atom above the lowest, with another gap and another ranking of the magnetic orders.", "The moments on neptunium are the spins alone, without the orbital moment, which opposes the spin and is usually as large or larger. The real moments on neptunium, and their order, may be quite different, or they may vanish.", "Neptunium has no stable isotope, so this crystal is radioactive.", "r²SCAN can choose the wrong magnetic order, or give one to a crystal that really has none."], "values": {"formation_energy_eV_per_atom": -1.344, "energy_above_hull_meV_per_atom": 59, "cohesive_energy_eV_per_atom": 4.05, "band_gap_eV": 0.63, "gap_is_direct": false, "least_direct_gap_eV": 0.66, "density_g_per_cm3": 6.43, "volume_Å3_per_atom": 22.21, "magnetic_order": "antiferromagnetic", "kind_of_order_is_decided_in_this_method": true, "net_moment_μB_per_formula_unit": 0.0, "dimensions_of_bonding": 3, "is_polar": false, "nearest_neighbours_Å": {"Cu–Se": 2.78, "Li–Se": 2.8, "Np–Se": 2.82}, "neighbours": {"Li1": "6 Se (4 at 2.80 and 2 at 2.84 Å) [LiSe₆ octahedron]", "Li2": "6 Se (2 at 2.80, 2 at 2.81 and 2 at 2.84 Å) [LiSe₆ octahedron]", "Cu": "6 Se at 2.78 Å [CuSe₆ octahedron]", "Np": "6 Se at 2.82 Å [NpSe₆ octahedron]", "Se1": "1 Cu at 2.78 Å, 3 Li (2 at 2.81 and 1 at 2.84 Å) and 2 Np at 2.82 Å", "Se2": "1 Cu at 2.78 Å, 3 Li (2 at 2.80 and 1 at 2.84 Å) and 2 Np at 2.82 Å"}, "shortest_distances_of_other_pairs_Å": {"Li–Np": 3.96, "Li–Cu": 3.97, "Li–Li": 3.97, "Cu–Np": 3.98, "Np–Np": 3.98}, "lowest_mixture_of_other_formulas": [{"formula": "Li2Se", "space_group": "Fm-3m", "share_of_atoms": 0.375, "formation_energy_eV_per_atom": -1.429, "structure_is_from": "the Materials Project"}, {"formula": "NpSe2", "space_group": "Pbcm", "share_of_atoms": 0.375, "formation_energy_eV_per_atom": -1.69, "structure_is_by_analogy": true}, {"formula": "Cu3Se2", "space_group": "P-42_1m", "share_of_atoms": 0.139, "formation_energy_eV_per_atom": -0.191, "structure_is_from": "the Materials Project"}, {"formula": "Np3Se5", "space_group": "Pnma", "share_of_atoms": 0.111, "formation_energy_eV_per_atom": -1.865, "structure_is_from": "the Materials Project"}], "energy_above_that_mixture_meV_per_atom": 59}, "structure": {"cell": {"a": 6.896, "b": 11.956, "c": 6.861, "beta": 109.52}, "sites": [["Li", "2a", 0, 0, 0], ["Li", "4g", 0, 0.3326, 0], ["Cu", "2d", 0, 0.5, 0.5], ["Np", "4h", 0, 0.1666, 0.5], ["Se", "4i", 0.2549, 0, 0.7493], ["Se", "8j", 0.2469, 0.3359, 0.7493]], "relaxed_in": "r²SCAN", "before_relaxation": {"source": "a calculated one from the Alexandria database", "space_group": "C2/m", "cell": {"a": 6.855, "b": 11.873, "c": 6.845, "beta": 109.43}, "sites": [["Li", "2a", 0, 0, 0], ["Li", "4g", 0, 0.3329, 0], ["Cu", "2d", 0, 0.5, 0.5], ["Np", "4h", 0, 0.1667, 0.5], ["Se", "4i", 0.2562, 0, 0.7491], ["Se", "8j", 0.2463, 0.3367, 0.7494]]}}, "notes_on_the_results": {"notes": ["Through its 6 Se, each Li shares edges with 6 Li, 2 Cu and 4 Np, and corners with 2 Cu and 4 Np. Through its 6 Se, Cu shares edges with 6 Li and 6 Np, and corners with 6 Li. Through its 6 Se, Np shares edges with 6 Li, 3 Cu and 3 Np, and corners with 6 Li.", "Its gap is called direct or indirect in the zone of the magnetic cell, which is twice as large as the crystal's primitive cell and folds its bands. r²SCAN puts the filled 5f levels of neptunium too high and the empty ones too low, so the real gap may be much wider than r²SCAN's.", "Its bands and formation energy have no values with spin–orbit coupling, since the further runs for that didn't find the crystal's gap again, even without the coupling. In r²SCAN their gaps are 0.44 eV with it and 0.54 eV without it, on their own k-mesh."]}, "run_times": {"relaxation_and_ground_state": ["The learned potential PET-OMat, first guess at the structure, which DFT may not use (12 atoms): 5 s on 4 vCPUs (AMD EPYC).", "r²SCAN single point (12 atoms, 32 k-points, spin-polarised): 85 s on 4 vCPUs (Intel Xeon).", "r²SCAN single point, 19 runs (spin-polarised): from 15 s (12 atoms, 120 k-points, light settings) to 9.4 min (24 atoms, 90 k-points, light settings) on 16 vCPUs, summing to 48 min.", "r²SCAN relaxation, with its SCF unconverged (12 atoms, 180 k-points, spin-polarised): 3.3 min on 16 vCPUs (Intel Xeon).", "r²SCAN relaxation, 2 runs (spin-polarised): 4.3 min (24 atoms, 40 k-points, 5 steps) and 8.0 min (12 atoms, 180 k-points, 7 steps) on 16 vCPUs.", "r²SCAN single point with band energies, 3 runs (24 atoms, spin-polarised): from 3.3 min (80 k-points, bands at 77 k-points) to 6.8 min (80 k-points, bands at 49 k-points) on 16 vCPUs, summing to 14 min.", "r²SCAN+SOC single point with band energies (24 atoms, 30 k-points, bands at 12 k-points): 15 min on 16 vCPUs (Intel Xeon).", "Together these used 25 vCPU-hours."]}}